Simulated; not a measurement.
{"formula": "La6CoBi2", "space_group": "Amm2", "property": "orbital make-up of the electronic states", "method": {"name": "r²SCAN+rVV10, with Löwdin's projections of the states", "program": "our DFT code", "known_error": "In our tests on 61 crystals, our DFT code and VASP agreed within 0.05 eV on a centre and 1 point on a share nine times in ten, but another choice of orbitals often changes a share by 10 to 60% of itself, and typically moves a centre by 0.1 eV, or by 0.3 for an early metal's d and 0.7 for a metal's p."}, "notes": ["Our DFT code projects the states on free atoms' orbitals, made orthogonal by Löwdin's method, and our own script averages over energy, so counts and shares are approximate.", "A shell's centre is the mean energy of the middle 80% of its filled states, over all its element's atoms, and its marks are the means around their 10% and 90% points. Its count includes its share of the bonds, so a formally empty shell has one too.", "Energies are from the Fermi level, and states are counted down to −12 eV, or −17 for La 5d, Bi 6s and Bi 6p. A shell may have gaps between its marks, so its centre is a mean and needn't be a level. Weight in a distant band can pull a mark far out, and the centre too.", "Densities of states are of both spins, and are converged to about 5%, except beside narrow peaks and in dips. Those at the Fermi level are averaged over about 0.1 eV, so beside a steep edge they take in its tail.", "The rest of the states lies in shells that aren't named, such as most elements' outer s, or in no orbital, as between the atoms. Most metals' empty p shells aren't projected on, so their neighbours' counts and shares take in part of that weight.", "The d shell of La is wide enough to take in part of the neighbours' states, so its weight in the filled states and at the Fermi level can be too high.", "The f shell of La is empty in the free atom, so its count is mixed in from other states, and its weight in the filled states and at the Fermi level depends much on the projection.", "These states are calculated without spin–orbit coupling, which would split Bi 6p.", "The remaining notes are on the crystal's structure and ground state.", "r²SCAN puts the magnetic metals Cr, Fe and Co too low in energy beside many of their compounds, so one that has been made can seem unstable, most of all where that element is among its competing phases.", "r²SCAN+rVV10 can give a metal moments that are too large, or that the real one lacks, and can choose the wrong order."], "structure": {"cell": {"a": 4.334, "b": 15.338, "c": 8.643}, "sites": [["La", "2a", 0, 0, 0], ["La", "2b", 0.5, 0, 0.3666], ["La", "4d", 0, 0.2085, 0.3858], ["La", "4e", 0.5, 0.1132, 0.7057], ["Co", "2a", 0, 0, 0.6129], ["Bi", "4e", 0.5, 0.166, 0.0933]], "relaxed_in": "r²SCAN+rVV10", "starting_structure": "a calculated one from the Alexandria database"}, "values": {"filled_shells": {"La 5d": {"electrons_per_atom": 2.2, "centre_eV": -1.49, "lower_mark_eV": -4.1, "upper_mark_eV": -0.3}, "La 4f": {"electrons_per_atom": 0.1, "centre_eV": -1.15, "lower_mark_eV": -2.7, "upper_mark_eV": -0.2}, "Co 3d": {"electrons_per_atom": 7.8, "centre_eV": -1.73, "lower_mark_eV": -2.5, "upper_mark_eV": -0.7}, "Bi 6s": {"electrons_per_atom": 1.6, "centre_eV": -10.88, "lower_mark_eV": -11.1, "upper_mark_eV": -10.6}, "Bi 6p": {"electrons_per_atom": 3.6, "centre_eV": -2.53, "lower_mark_eV": -3.4, "upper_mark_eV": -1.3}}, "states_at_the_fermi_level_per_eV_per_atom": 0.62, "mean_states_per_eV_per_atom_in_ranges_from_the_fermi_level": {"−1.5 to 0 eV": 1.01, "−0.3 to 0 eV": 0.85, "0 to 0.3 eV": 0.75, "0 to 1.5 eV": 1.2}, "shares_at_the_fermi_level_percent": {"La 5d": 71, "La 4f": 7, "Co 3d": 4, "Bi 6p": 4, "the rest": 13}, "states_at_the_fermi_level_per_eV_per_atom_of_its_element": {"La 5d": 0.66, "La 4f": 0.066, "Co 3d": 0.24, "Bi 6s": 0.01, "Bi 6p": 0.1}}, "ground_state": {"method": "r²SCAN+rVV10", "program": "our DFT code", "energy_above_hull_meV_per_atom": 58, "magnetic_order": "ferromagnetic"}, "notes_on_the_results": {"notes": ["Within 1.5 eV of the Fermi level the density of states, per eV and atom and averaged over about 0.1 eV, is highest (1.95) at the upper end of that range. Within 1.5 eV of the Fermi level it is lowest (0.59) at +0.05 eV.", "The remaining notes are on the crystal's structure and ground state.", "The crystal's relaxation began in space group P-62m with 9 atoms in the primitive cell, and didn't keep that symmetry."]}, "run_times": {"this_property": ["Our DFT code, r²SCAN+rVV10 single point with density of states (9 atoms, 200 k-points, 1,215-point k-mesh for the density of states, spin-polarised): 6.7 min on 16 vCPUs (AMD EPYC)."]}}